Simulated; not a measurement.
{"formula": "Ca3SnSi2O9", "space_group": "P2_1/c", "property": "refractive index and optical absorption", "method": {"name": "r²SCAN by independent particles, moved to HSE06's gap, without excitons, local fields, phonons or spin–orbit coupling", "program": "dft", "known_error": "In our tests on 54 crystals with direct gaps over 1.2 eV, it missed the refractive index measured below the gap by 3% on average, while Abbe numbers were about a quarter too high, and absorption near the edge was often only half the measured."}, "notes": ["The remaining notes are on the crystal's structure and ground state.", "The gap in r²SCAN is typically 20 to 30% too narrow, by our tests."], "structure": {"cell": {"a": 7.339, "b": 10.062, "c": 10.42, "beta": 91.22}, "sites": [["Ca", "4e", 0.1187, 0.1645, 0.0831], ["Ca", "4e", 0.3636, 0.08, 0.3899], ["Ca", "4e", 0.3722, 0.6944, 0.4035], ["Sn", "4e", 0.1193, 0.5591, 0.1174], ["Si", "4e", 0.1678, 0.6247, 0.685], ["Si", "4e", 0.4004, 0.137, 0.8043], ["O", "4e", 0.0846, 0.0025, 0.2596], ["O", "4e", 0.0899, 0.1168, 0.5093], ["O", "4e", 0.103, 0.7312, 0.2379], ["O", "4e", 0.1458, 0.6058, 0.5333], ["O", "4e", 0.3025, 0.5006, 0.2618], ["O", "4e", 0.3393, 0.6097, 0.0173], ["O", "4e", 0.3539, 0.2322, 0.2199], ["O", "4e", 0.3803, 0.169, 0.9542], ["O", "4e", 0.3836, 0.6078, 0.7316]], "relaxed_in": "r²SCAN", "starting_structure": "a calculated one from the Materials Project"}, "values": {"refractive_index_at_long_wavelengths": 1.72, "electronic_permittivity": 2.94, "refractive_index_at_589_nm": 1.73, "birefringence_at_long_wavelengths": 0.007, "birefringence_at_589_nm": 0.008, "abbe_number": 56, "onset_of_direct_absorption_at_1_per_μm_eV": 5.68, "onset_above_band_gap_eV": 0.21, "onset_of_direct_absorption_at_10_per_μm_eV": 6.41, "direct_absorption_at_589_nm_per_μm": 0, "efficiency_of_an_ideal_solar_cell_0.5_μm_thick_by_direct_absorption_percent": 0.0}, "ground_state": {"method": "r²SCAN", "program": "dft", "energy_above_hull_meV_per_atom": 0, "magnetic_order": "none"}, "notes_on_the_results": {"notes": ["Every transition is moved up by 1.08 eV, which makes the least direct gap 5.51 eV, as in HSE06. The band gap in HSE06 is 5.48 eV, and without phonons nothing is absorbed between the two.", "The transition across r²SCAN's least direct gap, at Γ, is weak: its Kane energy 2|p|²/m is 0.27 eV, as a mean over polarisations. The first transition at that point whose mean Kane energy is 1 eV or more lies 0.58 eV higher.", "Some polarisation reaches 1 per μm at 5.63 eV, and at 6.04 eV all of them do, a spread of 0.41 eV. The first polarisation lies along b and the last at 36° from c, 90° apart.", "Up to 13 eV, the mean ε₂, smoothed, has peaks of 0.88 at 6.9 eV and 4.0 at 10.2 eV.", "The onsets share the error of HSE06's gap. In our tests on crystals other than halides to which it gave 4 to 6 eV, HSE06 missed 14 measured band gaps by 0.4 eV on average, nearly always too narrow, and 28 edges of absorption by as much, either way."]}, "run_times": {"this_property": ["HSE06 single point with band energies (60 atoms, 12 k-points, bands at 7 k-points): 2.5 min on 32 vCPUs (Intel Xeon).", "r²SCAN single point with independent-particle optics, 2 runs (60 atoms, 24 k-points): 47 s (1 k-point for the optics, 159 empty bands) and 25 min (229 empty bands) on 16 vCPUs (AMD EPYC).", "Together these used 8.3 vCPU-hours."]}}